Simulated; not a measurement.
{"material": "amorphous P₂Si₂O₉ on Ge₇Sn", "family": "amorphous insulators on silicon, germanium and other cubic channels", "design": {"channel": "Ge7Sn", "host": "Si", "guest": "P", "share": 0.5, "nitrogen": 0}, "what": "one periodic stack of amorphous P₂Si₂O₉ and Ge₇Sn(001), with two interfaces", "formula": "Sn12Ge76O115P22Si22", "method": "A stack is periodic, with two abrupt interfaces on Ge₇Sn(001), and has no native oxide, interlayer, hydrogen or fixed charge. The insulator has just enough extra anions to take the electrons of the faces' cut bonds. The channel is an unstrained, ordered cell of eight atoms, and not a random alloy. The insulator was melted and quenched between the faces by the learned potential PET-MAD, with every mass set to 25 u, under restraints that keep the channel whole, its back bonds free of anions, the anions apart and the film unpolarised. Then r²SCAN relaxed it for up to about eight steps at one k-point, with the channel's inner planes held, and lined up the two sides by the potentials at their atoms. The insulator's edges are medians over 6 cells of the glass alone, which PET-MAD quenched and r²SCAN relaxed. They are from PBE0 with 1/ε∞ of exact exchange, in one snapshot of PET-MAD's zero-point and 300 K vibrations. The channel's edges are HSE06's at r²SCAN's lattice, with the valence edge raised as spin–orbit coupling raises r²SCAN's. The code is our DFT code, but for the channel's lattice and spin–orbit shift and the glass's ε∞, which are VASP's.", "check_against_measurements": {"summary": "This method failed its check, against internal photoemission from one group on 12 channels and photoemission from seven groups on silicon. Between channels, a change in the insulator's conduction edge over the channel's valence edge was 0.68 eV off (root mean square), where 0.5 was allowed and predicting no change gives 0.70. A change of insulator was 0.69 eV off for electrons, against 0.64, and 0.87 for holes, against 0.92. Without silica, both were about twice as far off as predicting no change. Against internal photoemission, the conduction edges of insulators other than silica lay 0.5 eV too low on silicon, on average, and 0.5 eV too high on germanium. Barriers for holes were 0.7 eV too high on average, and Al₂O₃'s and HfO₂'s on silicon 0.9 to 2.3 eV too high. Nine of the alloy channels weren't compared, SiGe among them. The channel's gap, which the barrier for electrons subtracts, is unchecked, as are the density, the permittivity and the bonds.", "properties": {}}, "caveats": ["The potential feels no long-range field, and it sets where the ions near the interface end up, and so the interface's dipole. Melting eight pairs again in r²SCAN moved their mean barriers by up to 0.7 eV, and the standard errors leave that out.", "A stack has a gap if r²SCAN gives it over 0.3 eV at its one k-point. The others are averaged in, and the mean is unsound if they are the majority.", "By our own rule, a cell is partly crystallised if its cations' strongest Bragg peak is over half a perfect crystal's. Glassy ones have 0.15 to 0.4 of it, and some lie between.", "The hybrid's gaps of these glasses can miss those of real films by about 2 eV either way. Silica's is 9.9 eV against a measured 8.9 (Afanas'ev and Stesmans, 2000)."], "caution": "Some of these results are doubtful; see the notes after them.", "this_stack": {"electron_barrier_ev": 3.738, "hole_barrier_ev": 5.448, "r2scan_gap_at_one_k_point_ev": 0.363}, "mean_of_all_stacks": {"electron_barrier_ev": null, "hole_barrier_ev": null, "percent_with_a_gap": 40.0}, "partly_crystallised": false, "strongest_bragg_peak_of_the_cations": 0.167, "mean_atom_of_the_channel_faces": {"bonds_to_insulator_anions": 2.25, "bonds_to_insulator_cations": 0.062, "bonds_along_the_face": 0.0, "share_with_under_four_bonds": 0.062}, "largest_force_left_ev_angstrom": 0.581, "quench_ps": 13.8, "structure_from_learned_potential": {"lattice_angstrom": [[11.592, 0.0, 0.0], [0.0, 11.592, 0.0], [0.0, 0.0, 37.042]], "sites_fractional": [["Ge", 0.0124, 0.0164, 0.3904], ["Ge", 0.2332, 0.1734, 0.414], ["Ge", 0.9842, 0.4256, 0.3887], ["Ge", 0.2285, 0.7574, 0.3933], ["Ge", 0.5258, 0.0087, 0.3947], ["Ge", 0.7223, 0.3024, 0.3983], ["Ge", 0.4993, 0.5155, 0.3895], ["Ge", 0.84, 0.7985, 0.4069], ["Ge", 0.1432, 0.3403, 0.3521], ["Sn", 0.3719, 0.1366, 0.357], ["Ge", 0.1248, 0.8879, 0.3516], ["Sn", 0.3694, 0.6484, 0.3505], ["Ge", 0.6198, 0.3982, 0.3495], ["Sn", 0.8624, 0.1279, 0.3532], ["Ge", 0.6569, 0.8695, 0.3609], ["Sn", 0.8941, 0.6196, 0.3603], ["Ge", 0.0011, 0.2545, 0.3119], ["Ge", 0.2528, 0.0023, 0.3134], ["Ge", 0.0053, 0.7537, 0.3143], ["Ge", 0.2431, 0.4938, 0.3146], ["Ge", 0.5036, 0.2587, 0.314], ["Ge", 0.7448, 0.9913, 0.3131], ["Ge", 0.5181, 0.7669, 0.3149], ["Ge", 0.7564, 0.5104, 0.3136], ["Ge", 0.125, 0.125, 0.2751], ["Ge", 0.375, 0.375, 0.2751], ["Ge", 0.125, 0.625, 0.2751], ["Ge", 0.375, 0.875, 0.2751], ["Ge", 0.625, 0.125, 0.2751], ["Ge", 0.875, 0.375, 0.2751], ["Ge", 0.625, 0.625, 0.2751], ["Ge", 0.875, 0.875, 0.2751], ["Ge", 0.0041, 0.9959, 0.2373], ["Ge", 0.2459, 0.2541, 0.2373], ["Ge", 0.0041, 0.4959, 0.2373], ["Ge", 0.2459, 0.7541, 0.2373], ["Ge", 0.5041, 0.9959, 0.2373], ["Ge", 0.7459, 0.2541, 0.2373], ["Ge", 0.5041, 0.4959, 0.2373], ["Ge", 0.7459, 0.7541, 0.2373], ["Ge", 0.125, 0.375, 0.1969], ["Sn", 0.375, 0.125, 0.1969], ["Ge", 0.125, 0.875, 0.1969], ["Sn", 0.375, 0.625, 0.1969], ["Ge", 0.625, 0.375, 0.1969], ["Sn", 0.875, 0.125, 0.1969], ["Ge", 0.625, 0.875, 0.1969], ["Sn", 0.875, 0.625, 0.1969], ["Ge", 0.0041, 0.2541, 0.1565], ["Ge", 0.2459, 0.9959, 0.1565], ["Ge", 0.0041, 0.7541, 0.1565], ["Ge", 0.2459, 0.4959, 0.1565], ["Ge", 0.5041, 0.2541, 0.1565], ["Ge", 0.7459, 0.9959, 0.1565], ["Ge", 0.5041, 0.7541, 0.1565], ["Ge", 0.7459, 0.4959, 0.1565], ["Ge", 0.125, 0.125, 0.1187], ["Ge", 0.375, 0.375, 0.1187], ["Ge", 0.125, 0.625, 0.1187], ["Ge", 0.375, 0.875, 0.1187], ["Ge", 0.625, 0.125, 0.1187], ["Ge", 0.875, 0.375, 0.1187], ["Ge", 0.625, 0.625, 0.1187], ["Ge", 0.875, 0.875, 0.1187], ["Ge", 0.001, 0.9968, 0.0794], ["Ge", 0.2425, 0.2601, 0.0806], ["Ge", 0.0084, 0.4885, 0.0826], ["Ge", 0.2529, 0.7472, 0.0789], ["Ge", 0.5035, 0.9954, 0.0825], ["Ge", 0.7566, 0.2491, 0.0817], ["Ge", 0.5084, 0.4938, 0.0781], ["Ge", 0.7352, 0.7608, 0.0804], ["Ge", 0.1526, 0.4072, 0.0411], ["Sn", 0.3737, 0.1263, 0.0429], ["Ge", 0.1223, 0.8719, 0.0424], ["Sn", 0.3908, 0.6296, 0.0333], ["Ge", 0.6511, 0.3767, 0.0419], ["Sn", 0.8926, 0.142, 0.0363], ["Ge", 0.6487, 0.9144, 0.0412], ["Sn", 0.8589, 0.6064, 0.0463], ["Ge", 0.0269, 0.2911, 0.0006], ["Ge", 0.2576, 0.9788, 0.0035], ["Ge", 0.0033, 0.7265, 0.0107], ["Ge", 0.2318, 0.5776, 0.9832], ["Ge", 0.5392, 0.2363, 0.0102], ["Ge", 0.7696, 0.1039, 0.9762], ["Ge", 0.5, 0.8131, 0.0023], ["Ge", 0.7918, 0.4627, 0.9931], ["Si", 0.5923, 0.0523, 0.7163], ["O", 0.3943, 0.6425, 0.7867], ["O", 0.5119, 0.093, 0.8329], ["P", 0.9252, 0.7386, 0.6558], ["Si", 0.6416, 0.7173, 0.734], ["Si", 0.8662, 0.8517, 0.9537], ["O", 0.3255, 0.8783, 0.7341], ["Si", 0.7828, 0.1436, 0.8871], ["O", 0.872, 0.3279, 0.4029], ["O", 0.8546, 0.7423, 0.4534], ["O", 0.4484, 0.3897, 0.4691], ["Si", 0.2286, 0.1081, 0.8623], ["O", 0.1179, 0.9548, 0.7642], ["P", 0.4893, 0.0634, 0.5873], ["O", 0.2539, 0.2899, 0.445], ["O", 0.7054, 0.2535, 0.877], ["O", 0.5769, 0.8197, 0.8914], ["O", 0.4147, 0.1294, 0.5003], ["P", 0.4483, 0.2008, 0.8314], ["O", 0.1384, 0.7389, 0.586], ["O", 0.9025, 0.6761, 0.5147], ["O", 0.0444, 0.6375, 0.4681], ["O", 0.3179, 0.195, 0.8416], ["P", 0.7763, 0.9212, 0.756], ["P", 0.0407, 0.8462, 0.8984], ["O", 0.3593, 0.8699, 0.994], ["O", 0.878, 0.7469, 0.9818], ["P", 0.099, 0.1854, 0.5223], ["O", 0.0005, 0.8599, 0.9387], ["O", 0.136, 0.6394, 0.4047], ["O", 0.9993, 0.757, 0.772], ["Si", 0.329, 0.406, 0.443], ["O", 0.6217, 0.1295, 0.9864], ["P", 0.0208, 0.8773, 0.7631], ["O", 0.8029, 0.5011, 0.6923], ["O", 0.907, 0.9489, 0.7525], ["O", 0.5419, 0.6751, 0.8286], ["O", 0.4414, 0.5269, 0.666], ["O", 0.81, 0.6681, 0.6462], ["O", 0.755, 0.7943, 0.7474], ["O", 0.1754, 0.845, 0.6855], ["O", 0.5607, 1.0, 0.6775], ["Si", 0.9035, 0.5733, 0.5445], ["P", 0.2531, 0.4899, 0.9216], ["O", 0.9448, 0.81, 0.619], ["O", 0.7115, 0.6327, 0.8971], ["O", 0.5311, 0.4527, 0.7985], ["O", 0.8205, 0.9589, 0.9769], ["O", 0.651, 0.5327, 0.642], ["P", 0.4063, 0.0528, 0.4661], ["P", 0.4996, 0.9135, 0.6505], ["O", 0.0205, 0.2432, 0.5534], ["O", 0.2804, 0.0403, 0.6918], ["O", 0.6637, 0.2813, 0.7844], ["Si", 0.1251, 0.56, 0.4407], ["P", 0.6515, 0.5435, 0.9236], ["O", 0.9128, 0.1599, 0.8708], ["O", 0.7817, 0.8334, 0.9202], ["Si", 0.293, 0.8531, 0.8824], ["O", 0.6406, 0.3114, 0.4425], ["O", 0.9218, 0.7936, 0.6909], ["O", 0.5194, 0.3653, 0.7379], ["O", 0.2262, 0.2308, 0.5303], ["O", 0.5583, 0.588, 0.9462], ["O", 0.5214, 0.2558, 0.9209], ["Si", 0.9947, 0.0603, 0.8548], ["O", 0.9189, 0.9761, 0.8282], ["O", 0.318, 0.2173, 0.9559], ["P", 0.7383, 0.5845, 0.6714], ["O", 0.5116, 0.0786, 0.4424], ["O", 0.0932, 0.0624, 0.5158], ["O", 0.7541, 0.8114, 0.8495], ["O", 0.6145, 0.4495, 0.8951], ["O", 0.4436, 0.0021, 0.6226], ["O", 0.3855, 0.4174, 0.4033], ["O", 0.0382, 0.9776, 0.8875], ["O", 0.0276, 0.6522, 0.6437], ["O", 0.204, 0.0246, 0.961], ["O", 0.4291, 0.2989, 0.5502], ["Si", 0.1973, 0.1556, 0.9452], ["P", 0.5105, 0.8867, 0.9223], ["Si", 0.4166, 0.3083, 0.9447], ["O", 0.5014, 0.0201, 0.7473], ["Si", 0.7214, 0.4057, 0.5298], ["O", 0.5076, 0.409, 0.6111], ["O", 0.4747, 0.3466, 0.9823], ["O", 0.3693, 0.0919, 0.5686], ["O", 0.5315, 0.186, 0.6021], ["P", 0.5521, 0.3351, 0.7791], ["O", 0.2908, 0.068, 0.4477], ["O", 0.9038, 0.3645, 0.9822], ["O", 0.3318, 0.7635, 0.851], ["O", 0.5378, 0.8073, 0.7336], ["O", 0.6098, 0.1901, 0.7117], ["O", 0.5827, 0.5178, 0.4337], ["O", 0.9452, 0.6291, 0.5821], ["O", 0.4085, 0.9219, 0.4774], ["Si", 0.4475, 0.8919, 0.7544], ["Si", 0.7086, 0.7708, 0.8892], ["O", 0.7268, 0.1546, 0.3887], ["O", 0.0532, 0.4462, 0.4309], ["O", 0.9901, 0.4679, 0.5341], ["O", 0.1948, 0.1569, 0.9015], ["O", 0.6617, 0.6701, 0.6938], ["O", 0.2715, 0.7937, 0.4401], ["O", 0.0482, 0.2751, 0.4929], ["O", 0.2832, 0.9804, 0.8652], ["P", 0.5337, 0.4637, 0.6488], ["O", 0.6205, 0.6161, 0.7623], ["P", 0.2433, 0.1448, 0.7232], ["O", 0.1463, 0.2078, 0.7081], ["O", 0.5529, 0.8224, 0.957], ["O", 0.1121, 0.1091, 0.8375], ["Si", 0.5867, 0.3144, 0.8875], ["O", 0.1894, 0.4881, 0.8878], ["O", 0.1934, 0.4446, 0.9583], ["O", 0.72, 0.0019, 0.7286], ["O", 0.3668, 0.4129, 0.92], ["O", 0.2904, 0.6106, 0.9378], ["O", 0.1713, 0.8158, 0.9007], ["O", 0.7877, 0.1307, 0.9299], ["O", 0.0919, 0.1182, 0.4169], ["O", 0.0971, 0.6471, 0.9827], ["O", 0.7323, 0.9489, 0.7939], ["O", 0.383, 0.8458, 0.9155], ["P", 0.5778, 0.415, 0.4597], ["O", 0.6471, 0.3391, 0.56], ["Si", 0.5251, 0.5903, 0.7932], ["Si", 0.4184, 0.7426, 0.8183], ["O", 0.2514, 0.5163, 0.4558], ["Si", 0.785, 0.9399, 0.8364], ["O", 0.5834, 0.3584, 0.673], ["O", 0.4051, 0.2438, 0.6922], ["O", 0.6338, 0.4407, 0.4965], ["Si", 0.9629, 0.336, 0.5235], ["P", 0.0308, 0.7092, 0.6031], ["O", 0.4775, 0.7264, 0.4555], ["P", 0.2803, 0.9065, 0.6946], ["O", 0.0854, 0.2186, 0.9624], ["O", 0.7345, 0.0301, 0.8651], ["O", 0.9724, 0.7694, 0.8759], ["O", 0.8519, 0.5265, 0.4673], ["O", 0.4289, 0.8895, 0.41], ["O", 0.9379, 0.9131, 0.4174], ["O", 0.5757, 0.8263, 0.6361], ["O", 0.5735, 0.0047, 0.565], ["O", 0.3896, 0.8669, 0.6703], ["O", 0.4972, 0.3054, 0.8535], ["O", 0.7526, 0.4874, 0.9461], ["O", 0.5239, 0.0118, 0.9221], ["P", 0.5186, 0.2861, 0.7029], ["Si", 0.3563, 0.1877, 0.5366], ["O", 0.7746, 0.5203, 0.5482], ["P", 0.9083, 0.6391, 0.4734], ["O", 0.438, 0.8635, 0.7966], ["Si", 0.5299, 0.3093, 0.5806], ["P", 0.4024, 0.8222, 0.4457], ["O", 0.4441, 0.2601, 0.7916], ["O", 0.8256, 0.3213, 0.5175]]}, "structure_after_r2scan": {"lattice_angstrom": [[11.592, 0.0, 0.0], [0.0, 11.592, 0.0], [0.0, 0.0, 37.042]], "sites_fractional": [["Ge", 0.0209, 0.0076, 0.3923], ["Ge", 0.2398, 0.1742, 0.4096], ["Ge", 0.9726, 0.442, 0.3913], ["Ge", 0.2259, 0.7534, 0.393], ["Ge", 0.5397, 0.9743, 0.3946], ["Ge", 0.725, 0.2969, 0.3978], ["Ge", 0.5067, 0.5044, 0.387], ["Ge", 0.8548, 0.8134, 0.4284], ["Ge", 0.1318, 0.3533, 0.3533], ["Sn", 0.3866, 0.1144, 0.3566], ["Ge", 0.1249, 0.8824, 0.3508], ["Sn", 0.3716, 0.6431, 0.3524], ["Ge", 0.6278, 0.3898, 0.3475], ["Sn", 0.8668, 0.1117, 0.354], ["Ge", 0.6689, 0.8418, 0.3535], ["Sn", 0.8614, 0.6429, 0.3631], ["Ge", 0.9995, 0.2516, 0.3133], ["Ge", 0.2521, 0.9985, 0.3125], ["Ge", 0.9987, 0.7494, 0.3151], ["Ge", 0.2425, 0.4923, 0.3147], ["Ge", 0.5034, 0.2534, 0.3138], ["Ge", 0.742, 0.9884, 0.3115], ["Ge", 0.5121, 0.7643, 0.3134], ["Ge", 0.7606, 0.5104, 0.3128], ["Ge", 0.125, 0.125, 0.2751], ["Ge", 0.375, 0.375, 0.2751], ["Ge", 0.125, 0.625, 0.2751], ["Ge", 0.375, 0.875, 0.2751], ["Ge", 0.625, 0.125, 0.2751], ["Ge", 0.875, 0.375, 0.2751], ["Ge", 0.625, 0.625, 0.2751], ["Ge", 0.875, 0.875, 0.2751], ["Ge", 0.0041, 0.9959, 0.2373], ["Ge", 0.2459, 0.2541, 0.2373], ["Ge", 0.0041, 0.4959, 0.2373], ["Ge", 0.2459, 0.7541, 0.2373], ["Ge", 0.5041, 0.9959, 0.2373], ["Ge", 0.7459, 0.2541, 0.2373], ["Ge", 0.5041, 0.4959, 0.2373], ["Ge", 0.7459, 0.7541, 0.2373], ["Ge", 0.125, 0.375, 0.1969], ["Sn", 0.375, 0.125, 0.1969], ["Ge", 0.125, 0.875, 0.1969], ["Sn", 0.375, 0.625, 0.1969], ["Ge", 0.625, 0.375, 0.1969], ["Sn", 0.875, 0.125, 0.1969], ["Ge", 0.625, 0.875, 0.1969], ["Sn", 0.875, 0.625, 0.1969], ["Ge", 0.0041, 0.2541, 0.1565], ["Ge", 0.2459, 0.9959, 0.1565], ["Ge", 0.0041, 0.7541, 0.1565], ["Ge", 0.2459, 0.4959, 0.1565], ["Ge", 0.5041, 0.2541, 0.1565], ["Ge", 0.7459, 0.9959, 0.1565], ["Ge", 0.5041, 0.7541, 0.1565], ["Ge", 0.7459, 0.4959, 0.1565], ["Ge", 0.125, 0.125, 0.1187], ["Ge", 0.375, 0.375, 0.1187], ["Ge", 0.125, 0.625, 0.1187], ["Ge", 0.375, 0.875, 0.1187], ["Ge", 0.625, 0.125, 0.1187], ["Ge", 0.875, 0.375, 0.1187], ["Ge", 0.625, 0.625, 0.1187], ["Ge", 0.875, 0.875, 0.1187], ["Ge", 0.0009, 0.9969, 0.0806], ["Ge", 0.2424, 0.2622, 0.08], ["Ge", 0.0103, 0.4847, 0.0826], ["Ge", 0.2548, 0.7471, 0.0799], ["Ge", 0.503, 0.9957, 0.0818], ["Ge", 0.7573, 0.2473, 0.081], ["Ge", 0.5064, 0.4953, 0.0782], ["Ge", 0.7367, 0.758, 0.0801], ["Ge", 0.1603, 0.4154, 0.0403], ["Sn", 0.379, 0.1332, 0.0415], ["Ge", 0.1287, 0.8769, 0.0448], ["Sn", 0.3863, 0.6301, 0.0326], ["Ge", 0.647, 0.3774, 0.0427], ["Sn", 0.8924, 0.1359, 0.0354], ["Ge", 0.6507, 0.9141, 0.0413], ["Sn", 0.8695, 0.6114, 0.0458], ["Ge", 0.0228, 0.2942, 0.0044], ["Ge", 0.2593, 0.9843, 0.005], ["Ge", 0.0175, 0.734, 0.0124], ["Ge", 0.2345, 0.598, 0.9785], ["Ge", 0.5418, 0.2428, 0.0067], ["Ge", 0.7696, 0.0971, 0.9752], ["Ge", 0.4957, 0.8154, 0.0044], ["Ge", 0.7875, 0.4652, 0.997], ["Si", 0.5397, 0.0504, 0.7196], ["O", 0.3299, 0.6456, 0.7873], ["O", 0.4948, 0.0812, 0.8279], ["P", 0.8804, 0.7266, 0.6603], ["Si", 0.583, 0.7224, 0.7336], ["Si", 0.8505, 0.8449, 0.9549], ["O", 0.2619, 0.8772, 0.7297], ["Si", 0.7846, 0.1236, 0.8891], ["O", 0.8654, 0.3445, 0.4075], ["O", 0.9151, 0.7449, 0.47], ["O", 0.4569, 0.3879, 0.4685], ["Si", 0.2192, 0.1105, 0.8648], ["O", 0.0653, 0.9609, 0.7727], ["P", 0.4813, 0.0545, 0.5861], ["O", 0.2653, 0.2805, 0.444], ["O", 0.6817, 0.2069, 0.8779], ["O", 0.5821, 0.7942, 0.8932], ["O", 0.4162, 0.1237, 0.4955], ["P", 0.4374, 0.1926, 0.8295], ["O", 0.131, 0.6903, 0.6054], ["O", 0.9507, 0.6521, 0.5297], ["O", 0.0832, 0.6136, 0.4795], ["O", 0.3118, 0.1951, 0.8445], ["P", 0.7267, 0.9177, 0.7622], ["P", 0.0346, 0.8502, 0.9014], ["O", 0.3612, 0.8796, 0.9916], ["O", 0.8846, 0.7751, 0.9903], ["P", 0.0942, 0.1628, 0.5134], ["O", 0.9781, 0.8801, 0.9383], ["O", 0.1302, 0.6459, 0.4098], ["O", 0.9376, 0.7723, 0.7869], ["Si", 0.3412, 0.3956, 0.4409], ["O", 0.6289, 0.1555, 0.978], ["P", 0.9632, 0.8932, 0.7807], ["O", 0.7357, 0.5005, 0.6984], ["O", 0.8538, 0.9488, 0.7561], ["O", 0.4918, 0.6859, 0.8234], ["O", 0.3867, 0.5072, 0.659], ["O", 0.7678, 0.6542, 0.6487], ["O", 0.6947, 0.7955, 0.7499], ["O", 0.1319, 0.8371, 0.676], ["O", 0.5305, 0.9914, 0.6803], ["Si", 0.9163, 0.5405, 0.5541], ["P", 0.2444, 0.4956, 0.919], ["O", 0.9219, 0.7746, 0.6217], ["O", 0.699, 0.5945, 0.8927], ["O", 0.4602, 0.4562, 0.796], ["O", 0.767, 0.948, 0.9657], ["O", 0.6021, 0.5318, 0.6437], ["P", 0.413, 0.0424, 0.4621], ["P", 0.464, 0.9163, 0.6512], ["O", 0.0105, 0.1944, 0.5466], ["O", 0.2139, 0.0393, 0.6872], ["O", 0.6296, 0.3221, 0.7785], ["Si", 0.1361, 0.5544, 0.4429], ["P", 0.645, 0.5178, 0.9242], ["O", 0.8979, 0.1518, 0.8637], ["O", 0.7862, 0.7704, 0.9247], ["Si", 0.2829, 0.8584, 0.8868], ["O", 0.6427, 0.3081, 0.4414], ["O", 0.8616, 0.8001, 0.6912], ["O", 0.4603, 0.3656, 0.7353], ["O", 0.2185, 0.2072, 0.5257], ["O", 0.547, 0.5698, 0.9427], ["O", 0.4811, 0.2312, 0.9154], ["Si", 0.9888, 0.0565, 0.8513], ["O", 0.9103, 0.9602, 0.8239], ["O", 0.2992, 0.2277, 0.9586], ["P", 0.684, 0.5841, 0.6743], ["O", 0.5237, 0.0597, 0.4402], ["O", 0.0964, 0.047, 0.4989], ["O", 0.7603, 0.7791, 0.8523], ["O", 0.6166, 0.4084, 0.9006], ["O", 0.4254, 0.0131, 0.6231], ["O", 0.3996, 0.4007, 0.4014], ["O", 0.0277, 0.974, 0.8837], ["O", 0.9833, 0.6328, 0.6587], ["O", 0.1942, 0.0299, 0.9635], ["O", 0.4172, 0.2891, 0.5459], ["Si", 0.1822, 0.1601, 0.9476], ["P", 0.519, 0.8697, 0.923], ["Si", 0.4009, 0.3065, 0.9426], ["O", 0.4304, 0.023, 0.7446], ["Si", 0.7224, 0.4008, 0.5289], ["O", 0.4868, 0.3986, 0.6073], ["O", 0.4782, 0.3462, 0.9764], ["O", 0.3676, 0.0785, 0.5635], ["O", 0.5258, 0.1797, 0.597], ["P", 0.5077, 0.3472, 0.7762], ["O", 0.304, 0.058, 0.4407], ["O", 0.8962, 0.3643, 0.9867], ["O", 0.2932, 0.7671, 0.8536], ["O", 0.478, 0.8117, 0.7333], ["O", 0.558, 0.188, 0.7136], ["O", 0.5884, 0.5162, 0.4318], ["O", 0.9449, 0.5746, 0.5957], ["O", 0.4112, 0.9154, 0.477], ["Si", 0.3805, 0.8935, 0.7521], ["Si", 0.7089, 0.734, 0.8912], ["O", 0.7377, 0.149, 0.3905], ["O", 0.0528, 0.45, 0.432], ["O", 0.9923, 0.4271, 0.5443], ["O", 0.1791, 0.1588, 0.9033], ["O", 0.611, 0.681, 0.6931], ["O", 0.2746, 0.8073, 0.4368], ["O", 0.0428, 0.2689, 0.4902], ["O", 0.2764, 0.9848, 0.8686], ["P", 0.4903, 0.4524, 0.6459], ["O", 0.5518, 0.6133, 0.7578], ["P", 0.1742, 0.1491, 0.7157], ["O", 0.0902, 0.2173, 0.6957], ["O", 0.5476, 0.8046, 0.9583], ["O", 0.108, 0.1084, 0.8369], ["Si", 0.5727, 0.2838, 0.8876], ["O", 0.1791, 0.4877, 0.8855], ["O", 0.1851, 0.4624, 0.9568], ["O", 0.6576, 0.0061, 0.7402], ["O", 0.3543, 0.4123, 0.918], ["O", 0.2886, 0.6183, 0.9317], ["O", 0.1655, 0.8356, 0.9096], ["O", 0.8181, 0.1351, 0.9305], ["O", 0.0987, 0.1213, 0.4141], ["O", 0.1063, 0.6804, 0.9774], ["O", 0.7006, 0.929, 0.8028], ["O", 0.3883, 0.8442, 0.9141], ["P", 0.5848, 0.4146, 0.4582], ["O", 0.6341, 0.3387, 0.5565], ["Si", 0.4619, 0.5941, 0.7908], ["Si", 0.3627, 0.7478, 0.8173], ["O", 0.2658, 0.5078, 0.4513], ["Si", 0.7784, 0.9097, 0.8405], ["O", 0.5363, 0.349, 0.6715], ["O", 0.357, 0.235, 0.6896], ["O", 0.6455, 0.4442, 0.4941], ["Si", 0.9579, 0.309, 0.5242], ["P", 0.0148, 0.668, 0.6172], ["O", 0.4453, 0.7011, 0.4666], ["P", 0.2264, 0.906, 0.6895], ["O", 0.0709, 0.2241, 0.9637], ["O", 0.7531, 0.9931, 0.8735], ["O", 0.9824, 0.7611, 0.8792], ["O", 0.8788, 0.5282, 0.4794], ["O", 0.4724, 0.8454, 0.4151], ["O", 0.9773, 0.9065, 0.4254], ["O", 0.5311, 0.8218, 0.637], ["O", 0.5669, 0.9818, 0.5692], ["O", 0.346, 0.8816, 0.6684], ["O", 0.5006, 0.2937, 0.8493], ["O", 0.7476, 0.4823, 0.9491], ["O", 0.5468, 0.9925, 0.9212], ["P", 0.4673, 0.2814, 0.7018], ["Si", 0.3512, 0.1744, 0.5317], ["O", 0.7807, 0.5067, 0.5506], ["P", 0.9501, 0.631, 0.4873], ["O", 0.3664, 0.8677, 0.7942], ["Si", 0.5171, 0.3036, 0.5762], ["P", 0.4032, 0.8052, 0.4492], ["O", 0.4213, 0.2507, 0.79], ["O", 0.8202, 0.3074, 0.5176]]}, "definitions": "The barrier for holes is the channel's valence edge less the insulator's, and that for electrons is the insulator's conduction edge less the channel's. By our own rule, the glass's valence edge passes over one filled level for every 20 anions, which in oxides usually puts it 0.2 to 0.7 eV under the highest, and with nitrogen can put it further. Its conduction edge passes over up to as many empty levels that are spread over fewer than ten atoms.", "notes_on_the_results": {"caveats": ["The channel has next to no gap in this calculation, and any that the real one has would lower the barrier for electrons."], "why_null": "Most of this design's stacks have no gap, so charge can cross their interfaces and pin the line-up. The mean barriers are left null, as are those of each stack with no gap."}, "run_times": ["r²SCAN and HSE06 on the channel's crystal in our DFT code (8 atoms): 55 s on 16 vCPUs (Intel Xeon).", "melt, quench and vibrations of the glass with PET-MAD, 6 runs (117 atoms): 1,514 to 3,008 s each on 4 vCPUs (AMD EPYC, Intel Xeon).", "r²SCAN relaxation of the glass in our DFT code, 6 runs (117 atoms): 183 to 1,057 s each on 16 vCPUs (AMD EPYC).", "levels of the glass in our DFT code, once with HSE06 and twice with dielectric-dependent PBE0, 6 runs (117 atoms): 254 to 480 s each on 16 vCPUs (AMD EPYC).", "melt and quench of the insulator on the channel with PET-MAD, 10 runs (247 atoms): 591 to 1,438 s each on 16 vCPUs (AMD EPYC, Intel Xeon).", "r²SCAN relaxation of the stack in our DFT code, 10 runs (247 atoms): 266 to 717 s each on 16 vCPUs (AMD EPYC, Intel Xeon)."]}